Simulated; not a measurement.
{"formula": "YZr3", "space_group": "P6_3/mmc", "property": "Bader charges", "method": {"name": "r²SCAN, with Bader's analysis of the density", "program": "our DFT code", "known_error": "In our tests on over 100 crystals, our DFT code's and VASP's mean charges of an element differed by 0.01 e in the median, and by about 0.3 e at most, in perchlorates, where our DFT code's match a calculation with all the electrons."}, "notes": ["A Bader charge is not an oxidation state: in a salt it's usually smaller, and in an alloy it also counts how the atoms share the space.", "Our own script averages the atoms' charges, and gives any maximum of the density on a bond between two like atoms of a non-metal or metalloid to those atoms.", "Electrons between the atoms, as in an electride, count as an atom's unless the density has a maximum there."], "structure": {"cell": {"a": 6.698, "c": 5.219}, "sites": [["Y", "2c", "1/3", "2/3", 0.25], ["Zr", "6h", 0.8394, 0.6788, 0.25]], "relaxed_in": "r²SCAN", "starting_structure": "a calculated one from the Open Quantum Materials Database"}, "values": {"mean_charges_e": {"Y": 1.13, "Zr": -0.38}, "mean_basin_volumes_Å3": {"Y": 18.5, "Zr": 27.6}}, "ground_state": {"method": "r²SCAN", "program": "our DFT code", "energy_above_hull_meV_per_atom": 77, "magnetic_order": "none"}, "run_times": {"this_property": ["Our DFT code, r²SCAN single point with Bader charges (8 atoms, 640 k-points): 25 s on 4 vCPUs (AMD EPYC)."]}}